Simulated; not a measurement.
{"formula": "AgBiSe2", "space_group": "R-3m", "property": "point defect", "of": {"defect": "interstitial Bi"}, "method": {"name": "r²SCAN supercell at one k-point, searched from several starting structures in PBEsol, corrected for its size, and set against HSE06's band edges", "program": "VASP 6.6.1, with our DFT code for the band edges and the permittivity, and pydefect 0.10.1 for the correction"}, "notes": ["Charges from +3 to +1 were calculated, in a supercell of 48 atoms whose images lie 10.9 Å apart. There, at one mean-value k-point, away from Γ, VASP relaxed 22 defect structures with PBEsol, and then, with r²SCAN, the best at each charge that the defect held. A relaxation stops, often at its first step in the second functional, once it is predicted to gain under 4 meV more in the first or 8 meV in the second, and that gain is counted. One that runs out of steps may have up to 50 meV left. The size correction (after Kumagai and Oba) uses a static permittivity of 41 to 105 by axis.", "The remaining notes are on the crystal's structure and ground state.", "A measured crystal that otherwise matches it is reported with a distortion to a lower symmetry, which the calculated one lacks.", "r²SCAN puts Cu's and Ag's filled d levels too high, so such a compound's gap is typically 0.6 to 1.1 eV too narrow, and can close.", "With spin–orbit coupling a gap in r²SCAN is usually too narrow, so it needn't be nearer the real one than the gap without."], "caution": "Some of these results are doubtful; see the notes after them.", "values": {"host_band_gap_eV": 0.72, "stable_charges": [3, 2, 1, 0], "further_charges_may_be_stable": true, "transition_levels": [{"charges": "+3/+2", "above_valence_band_eV": 0.72, "below_conduction_band_eV": 0.01, "kind": "shallow donor"}, {"charges": "+2/+1", "above_valence_band_eV": 0.72, "below_conduction_band_eV": 0.0, "kind": "shallow donor"}, {"charges": "+1/0", "above_valence_band_eV": 0.72, "below_conduction_band_eV": 0.0, "kind": "shallow donor"}], "formation_energy_with_fermi_level_at_valence_band_top_eV": {"+3": 0.43, "+2": 1.14, "+1": 1.86, "0": 2.59}, "formation_energy_with_fermi_level_in_mid_gap_eV": 1.51, "growth_for_these_energies": {"favours_the_defect": "most", "chemical_potentials_from_elements_at_0_K_eV": {"Bi": -0.45}, "in_equilibrium_with": ["elemental Ag", "solid Bi₂Se₃ from the Materials Project"]}, "opposite_growth": {"chemical_potentials_from_elements_at_0_K_eV": {"Bi": -1.02}, "in_equilibrium_with": ["solid AgSe₂ (structure by analogy)"], "adds_to_formation_energy_eV": 0.58}}, "structure": {"cell": {"a": 4.171, "c": 19.801}, "sites": [["Ag", "3a", 0, 0, 0], ["Bi", "3b", 0, 0, 0.5], ["Se", "6c", 0, 0, 0.2538]], "relaxed_in": "r²SCAN", "starting_structure": "a measured one from the Crystallography Open Database"}, "ground_state": {"method": "r²SCAN", "program": "our DFT code", "energy_above_hull_meV_per_atom": 0, "magnetic_order": "none"}, "notes_on_the_results": {"notes": ["Aligned by the mean electrostatic potential, HSE06's valence-band top lies 0.24 eV below r²SCAN's, and its conduction-band bottom level with r²SCAN's, whose gap is 0.48 eV with the supercell's settings. These values leave out spin–orbit coupling, which narrows the ground state's gap by 0.28 eV. Unless it is said below, a deep level stays put while those edges move, so its depth changes by that edge's shift.", "The level (+3/+2) is shallow: no deeper state of its electron was found by a search that began in PBEsol, and a hydrogen-like model with a calculated band mass of 0.19 free-electron masses binds it by under 0.01 eV. The level (+2/+1) is shallow: no deeper state of its electron was found by a search that began in PBEsol, and a hydrogen-like model with a calculated band mass of 0.19 free-electron masses binds it by under 0.01 eV. The level (+1/0) is shallow: no supercell had that charge, and a hydrogen-like model with a calculated band mass of 0.19 free-electron masses binds it by under 0.01 eV.", "At a charge of +3, it has 6 Se at 2.85 to 3.09 Å and 1 Ag at 3.08 Å, and one Ag atom has moved 2.9 Å away from it.", "At a charge of +1 it or the atoms near it can rearrange, but the best such structure that was found misses being stable by 0.23 eV where it comes nearest: it has 4 Se at 2.79 to 3.20 Å, 1 Bi at 3.12 Å and 3 Ag at 3.14 to 3.23 Å, and one Bi atom has moved 1.5 Å away from it.", "From its element at 0 K, whatever else that would form, it costs 0.45 eV less.", "No run was made at a charge of 0, so a deeper state there isn't ruled out. No run was made at a negative charge, since the search stops where PBEsol shows no level of the defect's own for more electrons, so such a state isn't ruled out. The search stops at a charge of +3, though the defect has more electrons to lose. So a level may be missing, and the formation energy too high where the Fermi level is low. At charges of +3 and +1, eight of the structures began with this Bi exchanged with a nearby Ag. Low-lying results were relaxed at neighbouring charges too. The promising ones were relaxed with r²SCAN too, and were to count only where they lay over 0.05 eV below the best other structure. None of those structures led to a form of this defect that holds its charge and is clearly lower than the states that are given. Once this Bi has the site of one Ag, and that atom lies about 4.5 Å away or more, the two are taken as separate defects, and aren't counted here. In PBEsol such a pair lies below the structure that is counted, by about 0.2 eV at +3, with the Ag 4.8 Å away. So there, and perhaps at other charges, the defect is only metastable. Once it has parted, its energies, levels and stable charges would be those two defects', and not these.", "Where this defect's charge is +3, an atom has left its site, or a carrier lies some way off, so the defect has no clear centre. The size correction's point charge is then put at whichever of several places, among the defect's parts, makes the correction largest. One point charge describes so extended a defect only roughly, so that energy and its levels are less sure.", "Only its likeliest places were calculated, so a lower one may have been missed. At a charge of +3 it has pushed one Ag so far that it may have taken that atom's site, and left that atom as the interstitial. The two may then cost less apart. Only the nearest neighbours are listed, so longer bonds may be left out.", "The remaining notes are on the crystal's structure and ground state.", "The crystal's relaxation began in space group P-3m1 with 12 atoms in the primitive cell, and ended within 0.03 Å of the higher symmetry of space group R-3m.", "Learned potentials relaxed some other structures of this formula and put them higher, and DFT didn't calculate them, so one may still be lower."], "on_the_method": {"known_error": "This sort of defect wasn't checked systematically, but donors' levels deeper than 0.1 eV were 0.4 eV from measured ones on average, and anion vacancies' 0.6 eV; formation energies were 0.5 eV off for Schottky and Frenkel pairs, nearly all in halides, and a like calculation of neutral oxygen vacancies was 0.8 eV off."}}, "run_times": {"this_property": ["Our DFT code, HSE06 single point with band energies (4 atoms, 196 k-points, bands at 7 k-points): 80 s on 16 vCPUs (AMD EPYC).", "Our DFT code, HSE06 single point (4 atoms, 196 k-points): 23 s on 16 vCPUs (AMD EPYC).", "Our DFT code, r²SCAN single point with band energies (4 atoms, 196 k-points, bands at 4 k-points): 7 s on 4 vCPUs (AMD EPYC).", "Our DFT code, r²SCAN DFPT Γ-point phonons, permittivity and Born charges with their ground state (4 atoms, 256 k-points, 1,372-point k-mesh for the density and further k-points of its own for the field's response): 53 s on 16 vCPUs (AMD EPYC).", "pydefect, finite-size charge corrections, 27 runs: 2 to 3 s each on 4 vCPUs, summing to 74 s.", "Its runs, timed or not, include those on the perfect crystal, and any on an element, but not those behind its hull of competing phases."]}}